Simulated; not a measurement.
{"formula": "Mg2TaMoO6", "space_group": "R3", "property": "shifts of the vibrations at Γ with pressure", "method": {"name": "harmonic modes at Γ, from force constants by displacements in r²SCAN+U, in cells with 2% less and more volume, with the shape and atoms relaxed, in the same magnetic order", "program": "Our DFT code, with our own scripts for the modes and their slopes", "known_error": "We haven't tested a magnet's slopes against measurement, but in 14 insulators without moments, half of 62 measured slopes, all under 10 cm⁻¹ per GPa, were met within 0.4."}, "notes": ["A Grüneisen parameter is −d ln ν/d ln V, and a slope is that times the frequency over the bulk modulus, both at zero pressure and 0 K.", "Polar modes are taken at their transverse frequencies.", "In our tests, two codes' Grüneisen parameters differed by up to 0.15 for lines above 170 cm⁻¹, and mostly by up to 0.4 for those from 90 to 150, and none under 90 was compared.", "The values leave out spin–orbit coupling.", "The remaining notes are on the crystal's structure and ground state.", "In r²SCAN+U, our DFT code puts Mo₂O₃, of which our lists have no measured sample, 0.2 eV per Mo below a mixture of Mo and MoO₂, with the metal at its fitted energy. VASP, whose U acts on other orbitals, puts it 0.1 eV above. So the energy of a reaction in which trivalent Mo changes its valence is unsure by a few tenths of an eV per Mo, which can bear on the energy above the hull.", "The gap in r²SCAN+U may be too narrow, but a U on Mo or W can also open a gap in a crystal that is really a metal.", "r²SCAN+U can choose the wrong magnetic order, or give one to a crystal that really has none."], "structure": {"cell": {"a": 5.223, "c": 14.1}, "sites": [["Mg", "3a", 0, 0, 0], ["Mg", "3a", 0, 0, 0.4965], ["Ta", "3a", 0, 0, 0.2049], ["Mo", "3a", 0, 0, 0.7043], ["O", "9b", 0.0284, 0.3404, 0.2725], ["O", "9b", 0.0405, 0.6694, 0.7772]], "relaxed_in": "r²SCAN+U (U = 2.7 eV on Mo)", "starting_structure": "a calculated one from the Alexandria database"}, "values": {"highest_mode_slope_cm-1_per_GPa": 3.8, "highest_mode_gruneisen_parameter": 0.88, "least_gruneisen_parameter_of_modes_from_50_cm-1": 0.76, "modes": [{"frequency_cm-1": 173, "symmetry": "A", "allowed_in": "Raman and infrared", "gruneisen_parameter": 1.84, "slope_cm-1_per_GPa": 1.7, "kinetic_energy_and_motion": "Mg 40%, Ta 34%, Mo 21%"}, {"frequency_cm-1": 206, "symmetry": "E", "allowed_in": "Raman and infrared", "gruneisen_parameter": 1.0, "slope_cm-1_per_GPa": 1.1, "kinetic_energy_and_motion": "Ta 40%, Mo 28%, O 17%"}, {"frequency_cm-1": 245, "symmetry": "E", "allowed_in": "Raman and infrared", "gruneisen_parameter": 1.41, "slope_cm-1_per_GPa": 1.9, "kinetic_energy_and_motion": "O 76%; stretches Mg–O"}, {"frequency_cm-1": 267, "symmetry": "A", "allowed_in": "Raman and infrared", "gruneisen_parameter": 0.76, "slope_cm-1_per_GPa": 1.1, "kinetic_energy_and_motion": "Mo 39%, Mg 31%, O 28%"}, {"frequency_cm-1": 277, "symmetry": "E", "allowed_in": "Raman and infrared", "gruneisen_parameter": 1.21, "slope_cm-1_per_GPa": 1.8, "kinetic_energy_and_motion": "O 89%"}, {"frequency_cm-1": 289, "symmetry": "A", "allowed_in": "Raman and infrared", "gruneisen_parameter": 1.83, "slope_cm-1_per_GPa": 2.9, "kinetic_energy_and_motion": "O 55%, Mg 43%; stretches Mg–O"}, {"frequency_cm-1": 300, "symmetry": "E", "allowed_in": "Raman and infrared", "gruneisen_parameter": 1.29, "slope_cm-1_per_GPa": 2.1, "kinetic_energy_and_motion": "Mg 55%, Mo 27%"}, {"frequency_cm-1": 337, "symmetry": "A", "allowed_in": "Raman and infrared", "gruneisen_parameter": 1.5, "slope_cm-1_per_GPa": 2.8, "kinetic_energy_and_motion": "Mg 54%, O 27%; stretches Mg–O"}, {"frequency_cm-1": 368, "symmetry": "E", "allowed_in": "Raman and infrared", "gruneisen_parameter": 1.55, "slope_cm-1_per_GPa": 3.1, "kinetic_energy_and_motion": "Mg 57%, O 29%"}, {"frequency_cm-1": 403, "symmetry": "A", "allowed_in": "Raman and infrared", "gruneisen_parameter": 1.03, "slope_cm-1_per_GPa": 2.3, "kinetic_energy_and_motion": "O 77%"}, {"frequency_cm-1": 426, "symmetry": "E", "allowed_in": "Raman and infrared", "gruneisen_parameter": 2.0, "slope_cm-1_per_GPa": 4.6, "kinetic_energy_and_motion": "O 70%, Mg 28%; stretches Mg–O"}, {"frequency_cm-1": 428, "symmetry": "A", "allowed_in": "Raman and infrared", "gruneisen_parameter": 1.97, "slope_cm-1_per_GPa": 4.6, "kinetic_energy_and_motion": "O 94%; stretches Mg–O"}, {"frequency_cm-1": 477, "symmetry": "E", "allowed_in": "Raman and infrared", "gruneisen_parameter": 1.55, "slope_cm-1_per_GPa": 4.0, "kinetic_energy_and_motion": "O 88%; stretches Mg–O and Ta–O"}, {"frequency_cm-1": 496, "symmetry": "A", "allowed_in": "Raman and infrared", "gruneisen_parameter": 1.6, "slope_cm-1_per_GPa": 4.3, "kinetic_energy_and_motion": "O 92%"}, {"frequency_cm-1": 556, "symmetry": "A", "allowed_in": "Raman and infrared", "gruneisen_parameter": 1.34, "slope_cm-1_per_GPa": 4.0, "kinetic_energy_and_motion": "O 99%; stretches Mg–O and Ta–O"}, {"frequency_cm-1": 571, "symmetry": "E", "allowed_in": "Raman and infrared", "gruneisen_parameter": 1.61, "slope_cm-1_per_GPa": 5.0, "kinetic_energy_and_motion": "O 97%"}, {"frequency_cm-1": 623, "symmetry": "E", "allowed_in": "Raman and infrared", "gruneisen_parameter": 1.44, "slope_cm-1_per_GPa": 4.9, "kinetic_energy_and_motion": "O 98%; stretches Ta–O"}, {"frequency_cm-1": 783, "symmetry": "A", "allowed_in": "Raman and infrared", "gruneisen_parameter": 0.88, "slope_cm-1_per_GPa": 3.8, "kinetic_energy_and_motion": "O 100%; stretches Ta–O"}], "bulk_modulus_GPa": 183, "percent_change_of_axes_for_1_percent_of_volume": {"a": 0.31, "c": 0.38}}, "ground_state": {"method": "r²SCAN+U", "program": "our DFT code", "energy_above_hull_meV_per_atom": 25, "magnetic_order": "antiferromagnetic"}, "notes_on_the_results": {"notes": ["A separate calculation of its harmonic spectrum, by frozen waves, found no imaginary mode at its own wavevectors."]}, "run_times": {"this_property": ["Our DFT code, r²SCAN+U relaxation in a fixed cell, 5 runs (20 atoms, 196 k-points, spin-polarised): from 22 s (3 steps) to 32 s (6 steps) on 16 vCPUs (AMD EPYC), summing to 2.3 min.", "Our DFT code, r²SCAN+U finite-difference Γ-point phonons with their ground state, 3 runs (20 atoms, 49 k-points, spin-polarised): 3.5 to 6.6 min each on 16 vCPUs (Intel Xeon), summing to 14 min.", "Together these used 4.2 vCPU-hours."]}}